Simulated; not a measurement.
{"formula": "CeIrSn", "space_group": "P-62m", "property": "a calculation that gave no result", "of": {"calculation": "magnetocrystalline anisotropy", "settings": {"functional": "r2SCAN", "self-consistent": false}}, "method": {"name": "magnetocrystalline anisotropy, for the crystal as relaxed in r²SCAN", "program": "dft"}, "notes": ["The remaining notes are on the crystal's structure and ground state.", "r²SCAN leaves the 4f electron of trivalent Ce at the Fermi level, which can make an insulator a metal. A partly filled 4f shell has several states in r²SCAN, and a calculation can end in one that is up to 0.1 eV per atom above the lowest.", "r²SCAN can give a metal moments that are too large, or that the real one lacks, and can choose the wrong order."], "caution": "The crystal's structure or ground state is in some doubt; see the notes after the results.", "structure": {"cell": {"a": 7.466, "c": 4.075}, "sites": [["Ce", "3f", 0.414, 0, 0], ["Ir", "1a", 0, 0, 0], ["Ir", "2d", "1/3", "2/3", 0.5], ["Sn", "3g", 0.7483, 0, 0.5]], "relaxed_in": "r²SCAN", "starting_structure": "a calculated one from the Materials Project"}, "ground_state": {"method": "r²SCAN", "program": "dft", "energy_above_hull_meV_per_atom": 0, "magnetic_order": "antiferromagnetic", "kind_of_order_is_decided_in_this_method": false}, "notes_on_the_results": {"notes": ["The anisotropy is not settled, since the spins' response to spin–orbit coupling could not be solved.", "The remaining notes are on the crystal's structure and ground state.", "Learned potentials relaxed some other structures of this formula and put them higher, and DFT didn't calculate them, so one may still be lower.", "The magnetic order is undecided, since the states that were compared may fill their orbitals differently.", "In its magnetic order, a distortion shifts atoms by up to 0.06 Å, which is averaged out in the structure that is given."]}, "run_times": {"this_calculation": ["r²SCAN single point with force-theorem magnetic anisotropy, stopped by an error (18 atoms, 135 k-points, spin-polarised): 4.5 min on 16 vCPUs (AMD EPYC)."]}}